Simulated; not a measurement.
{"formula": "Cu2HgI4", "space_group": "I-42m", "property": "large polarons", "method": {"name": "r²SCAN+rVV10, by Fröhlich's model and Feynman's solution of it, from the band masses, the Born charges and the vibrations at Γ, with the response to a field in r²SCAN", "program": "dft", "known_error": "In our tests on six simple semiconductors and halides, the electrons' coupling lay within 20% of the value that follows from measurements in five (listed by Devreese, arXiv:cond-mat/0004497) and was half of it in CuCl (whose measured phonon we took from memory), and holes, edges of d or f bands and compounds of Pb, Bi or Po weren't tested."}, "notes": ["Spin–orbit coupling is left out. Where an edge is made of the levels of Hg or I, other than s levels, it can change that carrier's mass severalfold, and the other values change with the mass.", "Masses are in electron masses, at the polar phonons' energy from each band edge, and α is the Fröhlich coupling. The model leaves out short-range forces, which can trap a carrier whatever its α.", "The remaining notes are on the crystal's structure and ground state.", "r²SCAN binds monovalent Cu in halides too weakly against divalent Cu and the metal, by 0.3 to 0.5 eV for each Cu atom in our tests against measurement. So it makes the real CuCl, CuBr and CuI unstable, and halides with less Cu too stable.", "r²SCAN+rVV10 puts Cu's and Ag's filled d levels too high, so such a compound's gap is typically 1 to 2 eV too narrow, and can close.", "With spin–orbit coupling a gap in r²SCAN+rVV10 is usually too narrow, so it needn't be nearer the real one than the gap without."], "caution": "Some of these results are doubtful; see the notes after them.", "values": {"electron_frohlich_coupling": null, "electron_polaron_binding_meV": null, "electron_polaron_mass_m_e": null, "hole_frohlich_coupling": null, "hole_polaron_binding_meV": null, "hole_polaron_mass_m_e": null, "mean_longitudinal_polar_phonon_meV": null}, "structure": {"cell": {"a": 6.03, "c": 12.348}, "sites": [["Cu", "4d", 0, 0.5, 0.25], ["Hg", "2a", 0, 0, 0], ["I", "8i", 0.2273, 0.2273, 0.3692]], "relaxed_in": "r²SCAN+rVV10", "starting_structure": "a measured one from the Crystallography Open Database"}, "ground_state": {"method": "r²SCAN+rVV10", "program": "dft", "energy_above_hull_meV_per_atom": 5, "magnetic_order": "none"}, "notes_on_the_results": {"notes": ["A polar vibration is so soft that the coupling depends on small errors in the forces. The lowest polar one lies at 36 cm⁻¹, and its kinetic energy is 45% Hg, 36% I and 19% Cu. Adding (2.5 meV)² to the square of each vibration's energy changes the coupling by more than our limit of 8%.", "ε∞ is 6.47 and ε₀ is 9.23, and 1/ε∞ − 1/ε₀, as a mean over directions, is 0.0460. The longitudinal polar modes that screen most lie between 7 and 18 meV. Of all this, only ε∞ counts as a value.", "Electrons, at Γ: the conductivity mass is 0.23, and α uses ⟨√m⟩² = 0.23. Summed over the polar modes, α is 0.76, and with a mean phonon of 12 meV the length √(ħ/2mω) is 36.5 Å. The polaron is bound by 9.4 meV, and its mass is 0.26. None of these numbers for the electrons counts as a value, since they rest on that soft vibration.", "Holes, at Γ: the conductivity mass is 0.91, and α uses ⟨√m⟩² = 0.86, over 3 bands. Summed over the polar modes, α is 1.46, and with a mean phonon of 12 meV the length √(ħ/2mω) is 18.9 Å. The polaron is bound by 18.4 meV, and its mass is 1.2. By direction and band, the masses run from about 0.26 to 3.6 or more, so one mass stands for them only roughly. None of these numbers for the holes counts as a value, since they rest on that soft vibration.", "With so narrow a calculated gap, ε∞ and a light band's mass can be far off, and the polarons' values with them."]}, "run_times": {"this_property": ["r²SCAN+rVV10 finite-difference Γ-point phonons with their ground state (7 atoms, 5×5×5 k-mesh): 46 s on 16 vCPUs (AMD EPYC).", "r²SCAN DFPT permittivity and Born charges with their ground state (7 atoms, 5×5×5 k-mesh, 7×7×7 k-mesh for the density and further k-points of its own for the field's response): 41 s on 16 vCPUs (AMD EPYC).", "r²SCAN+rVV10 single point with band energies (7 atoms, 5×5×5 k-mesh, bands at 49 k-points): 27 s on 4 vCPUs (AMD EPYC).", "Together these used 25 vCPU-minutes."]}}